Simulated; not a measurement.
{"series": "Zn on Zr's site in different crystals", "what_changes": "the host, in order of its band gap", "about": "These values are gathered from the members' own records, and the series may have further members that aren't given here. A pair of members is compared in the methods that have both. The methods disagree on it if two put it in opposite orders, each by more than any stated margin, and it's otherwise too close to tell if one is within that margin. Signs are counted likewise. A percentage is null where the mean size is within the margin. Agreement between methods doesn't show that they're right.", "quantities": [{"quantity": "the donor level, at which it stops being positive, in eV below the conduction-band bottom", "methods_and_checks": ["Each member is one guest atom in a supercell at one k-point, corrected for the cell's size, and usually by a larger cell in r²SCAN, which in narrow gaps has four. With VASP its structures were searched for in PBEsol and relaxed in r²SCAN, with rVV10 where that is named. The hybrids HSE06 and DD-RSH-CAM, in our DFT code, start mainly from those and from each other's, and r²SCAN's levels are set against HSE06's band edges, so the three aren't independent. Spin–orbit coupling is left out. Where an element has several sites, members may be on different ones. A value that isn't settled is left out, and the members' own records have further doubts. On 104 measured levels r²SCAN was 14% of the gap off on average, which passed our mark. It missed on 3d metals on a site and in Ge. On 105 measured levels HSE06 was 13% of the gap off on average, which passed our mark. It missed on 3d metals on a site, on interstitials and in Ge. On 98 measured levels DD-RSH-CAM was 16% of the gap off on average, which passed our mark. It missed on 3d metals on a site, on interstitials, in Ge, on single acceptors, on interstitial hydrogen and on 3d metals. The tests of the method as it's run here weren't blind: the calculation, and our rules for which values count, were refined after results on those cases had been seen, though nothing was fitted to them. In earlier blind tests against measurement, all three passed our mark on hydrogen and missed it on single donors, and r²SCAN passed it on 3d metals and missed it on single acceptors. A level in the gap is never negative, so the tally of signs says nothing here."], "members": [{"member": "Pb2ZrTiO6 (R3m)", "note": "None is counted, though there may be one, in DD-RSH-CAM. It isn't settled in r²SCAN and HSE06."}, {"member": "ZrO2 (P2_1/c)", "r²SCAN": 4.21, "HSE06": 4.15, "DD-RSH-CAM": 4.41}, {"member": "HfZrO4 (Cmmm)", "note": "It is (+2/−1) in r²SCAN and DD-RSH-CAM. It is (+2/−2) in HSE06. It rests on a trapped carrier's orbital in r²SCAN.", "r²SCAN": 4.53, "HSE06": 4.4, "DD-RSH-CAM": 4.77}, {"member": "HfZrO4 (P-1)", "r²SCAN": 4.44, "HSE06": 4.39, "DD-RSH-CAM": 4.68}, {"member": "ZrO2 (Pca2_1)", "note": "It is (+2/0) in each method.", "r²SCAN": 4.55, "HSE06": 4.41, "DD-RSH-CAM": 4.68}, {"member": "HfZrO4 (P2_1)", "note": "None is counted, though there may be one, in each method."}, {"member": "ZrO2 (P4_2/nmc)", "note": "None is counted, though there may be one, in r²SCAN. It isn't settled in HSE06 and DD-RSH-CAM."}, {"member": "ZrSiO4 (I4_1/amd)", "note": "None is counted, though there may be one, in each method."}], "agreement": {"margin": 0.05, "all methods": {"on_each_member's_sign": {"agree": 4, "disagree": 0}, "on_each_pair's_order": {"agree": 3, "disagree": 0, "too_close_to_tell": 3}}, "HSE06 against r²SCAN": {"on_each_member's_sign": {"agree": 4, "disagree": 0}, "on_each_pair's_order": {"agree": 3, "disagree": 0, "too_close_to_tell": 3}, "mean_difference": -0.095, "mean_absolute_difference_as_percent_of_the_mean_size": 2.1, "mean_absolute_difference_in_changes_between_members_as_percent_of_their_mean_size": 30.6}, "DD-RSH-CAM against r²SCAN": {"on_each_member's_sign": {"agree": 4, "disagree": 0}, "on_each_pair's_order": {"agree": 4, "disagree": 0, "too_close_to_tell": 2}, "mean_difference": 0.202, "mean_absolute_difference_as_percent_of_the_mean_size": 4.6, "mean_absolute_difference_in_changes_between_members_as_percent_of_their_mean_size": 33.3}}}, {"quantity": "the acceptor level, at which it turns negative, in eV above the valence-band top", "methods_and_checks": ["Each member is one guest atom in a supercell at one k-point, corrected for the cell's size, and usually by a larger cell in r²SCAN, which in narrow gaps has four. With VASP its structures were searched for in PBEsol and relaxed in r²SCAN, with rVV10 where that is named. The hybrids HSE06 and DD-RSH-CAM, in our DFT code, start mainly from those and from each other's, and r²SCAN's levels are set against HSE06's band edges, so the three aren't independent. Spin–orbit coupling is left out. Where an element has several sites, members may be on different ones. A value that isn't settled is left out, and the members' own records have further doubts. On 104 measured levels r²SCAN was 14% of the gap off on average, which passed our mark. It missed on 3d metals on a site and in Ge. On 105 measured levels HSE06 was 13% of the gap off on average, which passed our mark. It missed on 3d metals on a site, on interstitials and in Ge. On 98 measured levels DD-RSH-CAM was 16% of the gap off on average, which passed our mark. It missed on 3d metals on a site, on interstitials, in Ge, on single acceptors, on interstitial hydrogen and on 3d metals. The tests of the method as it's run here weren't blind: the calculation, and our rules for which values count, were refined after results on those cases had been seen, though nothing was fitted to them. In earlier blind tests against measurement, all three passed our mark on hydrogen and missed it on single donors, and r²SCAN passed it on 3d metals and missed it on single acceptors. A level in the gap is never negative, so the tally of signs says nothing here."], "members": [{"member": "Pb2ZrTiO6 (R3m)", "note": "It is (0/−2) in DD-RSH-CAM. It isn't settled in r²SCAN and HSE06.", "DD-RSH-CAM": 0.58}, {"member": "ZrO2 (P2_1/c)", "note": "It is (0/−2) in each method.", "r²SCAN": 1.27, "HSE06": 1.39, "DD-RSH-CAM": 2.08}, {"member": "HfZrO4 (Cmmm)", "note": "It is (+2/−1) in r²SCAN and DD-RSH-CAM. It is (+2/−2) in HSE06. It rests on a trapped carrier's orbital in r²SCAN.", "r²SCAN": 0.77, "HSE06": 0.96, "DD-RSH-CAM": 1.75}, {"member": "HfZrO4 (P-1)", "note": "It is (0/−2) in HSE06 and DD-RSH-CAM. It rests on a trapped carrier's orbital in r²SCAN.", "r²SCAN": 1.17, "HSE06": 1.38, "DD-RSH-CAM": 2.08}, {"member": "ZrO2 (Pca2_1)", "note": "It is (0/−2) in each method.", "r²SCAN": 1.29, "HSE06": 1.42, "DD-RSH-CAM": 2.1}, {"member": "HfZrO4 (P2_1)", "note": "It is (0/−2) in each method.", "r²SCAN": 1.25, "HSE06": 1.4, "DD-RSH-CAM": 2.08}, {"member": "ZrO2 (P4_2/nmc)", "note": "It is (0/−2) in each method.", "r²SCAN": 1.56, "HSE06": 1.68, "DD-RSH-CAM": 2.34}, {"member": "ZrSiO4 (I4_1/amd)", "note": "It is (0/−2) in HSE06 and DD-RSH-CAM. It isn't settled in r²SCAN.", "HSE06": 1.2, "DD-RSH-CAM": 2.25}], "agreement": {"margin": 0.05, "all methods": {"on_each_member's_sign": {"agree": 7, "disagree": 0}, "on_each_pair's_order": {"agree": 11, "disagree": 4, "too_close_to_tell": 6}}, "HSE06 against DD-RSH-CAM": {"on_each_member's_sign": {"agree": 7, "disagree": 0}, "on_each_pair's_order": {"agree": 11, "disagree": 4, "too_close_to_tell": 6}, "mean_difference": -0.75, "mean_absolute_difference_as_percent_of_the_mean_size": 35.8, "mean_absolute_difference_in_changes_between_members_as_percent_of_their_mean_size": 66.2}, "r²SCAN against DD-RSH-CAM": {"on_each_member's_sign": {"agree": 6, "disagree": 0}, "on_each_pair's_order": {"agree": 9, "disagree": 0, "too_close_to_tell": 6}, "mean_difference": -0.853, "mean_absolute_difference_as_percent_of_the_mean_size": 41.2, "mean_absolute_difference_in_changes_between_members_as_percent_of_their_mean_size": 43.9}}}, {"quantity": "formation energy from the elements at 0 K, with the Fermi level in mid-gap, in eV", "methods_and_checks": ["The guest comes from its element at 0 K, and any atom that it replaces returns to its own, so no compound limits their chemical potentials. The Fermi level is in the middle of HSE06's gap, and each method has its own lowest charge there. The elements have r²SCAN's structures and magnetic orders in each method, but for weak moments and moves worth under 0.05 eV, and any change that r²SCAN found in a larger supercell is added in each. Unless it's noted otherwise, the r²SCAN and rev-vdW-DF2 values are VASP's, shifted by our DFT code's difference from it on single points in r²SCAN. The HSE06 value comes from the same code and supercells as its levels, with no dispersion forces. The rev-vdW-DF2 value comes from single points in VASP on r²SCAN's structures and spins, at each charge within 0.5 eV of the lowest in r²SCAN. HSE06's and rev-vdW-DF2's formation energies haven't been checked against measurements."], "members": [{"member": "Pb2ZrTiO6 (R3m)", "note": "HSE06's value rests on elemental Zr, and a hybrid is poorly suited to a metal with partly filled d bands.", "r²SCAN": 6.34, "HSE06": 6.37, "rev-vdW-DF2": 6.06}, {"member": "ZrO2 (P2_1/c)", "note": "HSE06's value rests on elemental Zr, and a hybrid is poorly suited to a metal with partly filled d bands.", "r²SCAN": 7.83, "HSE06": 7.81, "rev-vdW-DF2": 7.41}, {"member": "HfZrO4 (Cmmm)", "note": "HSE06's value rests on elemental Zr, and a hybrid is poorly suited to a metal with partly filled d bands.", "r²SCAN": 7.1, "HSE06": 7.11, "rev-vdW-DF2": 6.74}, {"member": "HfZrO4 (P-1)", "note": "HSE06's value rests on elemental Zr, and a hybrid is poorly suited to a metal with partly filled d bands.", "r²SCAN": 7.66, "HSE06": 7.67, "rev-vdW-DF2": 7.32}, {"member": "ZrO2 (Pca2_1)", "note": "HSE06's value rests on elemental Zr, and a hybrid is poorly suited to a metal with partly filled d bands.", "r²SCAN": 7.31, "HSE06": 7.26, "rev-vdW-DF2": 6.88}, {"member": "HfZrO4 (P2_1)", "note": "HSE06's value rests on elemental Zr, and a hybrid is poorly suited to a metal with partly filled d bands.", "r²SCAN": 7.12, "HSE06": 7.12, "rev-vdW-DF2": 6.8}, {"member": "ZrO2 (P4_2/nmc)", "note": "HSE06's value rests on elemental Zr, and a hybrid is poorly suited to a metal with partly filled d bands.", "r²SCAN": 7.22, "HSE06": 7.2, "rev-vdW-DF2": 6.83}, {"member": "ZrSiO4 (I4_1/amd)", "note": "HSE06's value rests on elemental Zr, and a hybrid is poorly suited to a metal with partly filled d bands.", "r²SCAN": 8.14, "HSE06": 8.03, "rev-vdW-DF2": 7.77}], "agreement": {"margin": 0.1, "all methods": {"on_each_member's_sign": {"agree": 8, "disagree": 0}, "on_each_pair's_order": {"agree": 22, "disagree": 0, "too_close_to_tell": 6}}, "HSE06 against r²SCAN": {"on_each_member's_sign": {"agree": 8, "disagree": 0}, "on_each_pair's_order": {"agree": 24, "disagree": 0, "too_close_to_tell": 4}, "mean_difference": -0.0188, "mean_absolute_difference_as_percent_of_the_mean_size": 0.4, "mean_absolute_difference_in_changes_between_members_as_percent_of_their_mean_size": 7.7}, "rev-vdW-DF2 against r²SCAN": {"on_each_member's_sign": {"agree": 8, "disagree": 0}, "on_each_pair's_order": {"agree": 22, "disagree": 0, "too_close_to_tell": 6}, "mean_difference": -0.364, "mean_absolute_difference_as_percent_of_the_mean_size": 5.0, "mean_absolute_difference_in_changes_between_members_as_percent_of_their_mean_size": 9.5}}}]}